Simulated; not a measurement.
{"formula": "NiP4", "space_group": "P2_1/c", "property": "band gap", "method": {"name": "HSE06, without phonons or spin–orbit coupling", "program": "dft", "known_error": "In our tests HSE06 closed several narrow gaps, of up to 0.3 eV, and an optical one of 0.75 eV. A zero can also be false where the real crystal has a lower symmetry."}, "caution": "The crystal's structure or ground state is in some doubt; see the notes after the results.", "structure": {"cell": {"a": 4.788, "b": 4.749, "c": 6.731, "beta": 99.81}, "sites": [["Ni", "2a", 0, 0, 0], ["P", "4e", 0.214, 0.1901, 0.7505], ["P", "4e", 0.3802, 0.6523, 0.0807]], "relaxed_in": "r²SCAN", "starting_structure": "a calculated one from the Alexandria database"}, "values": {"band_gap_eV": 0.0}, "ground_state": {"method": "r²SCAN", "program": "dft", "energy_above_hull_meV_per_atom": 42, "band_gap_eV": 0.0, "magnetic_order": "none"}, "notes_on_the_results": {"notes": ["The remaining notes are on the crystal's structure and ground state.", "Learned potentials relaxed some other structures of this formula and put them higher, and DFT didn't calculate them, so one may still be lower."]}, "run_times": {"this_property": ["HSE06 single point with band energies (10 atoms, 96 k-points, bands at 11 k-points): 2.1 min on 16 vCPUs (AMD EPYC)."]}}